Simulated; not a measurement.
{"property": "capture of carriers at a defect's level", "host": "monoclinic HfO₂", "formula": "HfO2", "space_group": "P2_1/c", "defect": "Sc on a site of Hf next to Si on a site of Hf", "symbol": "Sc_Hf–Si_Hf", "level": "(0/-1)", "method": "Every value is calculated by DFT, and not measured, in our plane-wave PAW DFT code. Each is under its method's name: the screened hybrid HSE06; DD-r²SCAN, which is r²SCAN with a share of 1/ε∞ = 0.22 of unscreened exact exchange; the middle-range hybrid HISS; or plain r²SCAN, whose gap is too narrow. The cell has 144 sites, on r²SCAN's lattice, with one mean-value k-point and smooth cutoffs centred on 510 eV (HSE06 and HISS) and 540 eV (DD-r²SCAN and r²SCAN). Each charge's start came from a search of many sites, shapes and spins in r²SCAN and HSE06, on an earlier build. HSE06 relaxed those starts. To find two states that a downhill path joins, one charge's structure is then given the other charge and relaxed. Each method relaxed both states at those spins, and followed each along the line through the minima, with closed shells kept unpolarised. Lower electronic states were searched for at both minima's structures, and not at the other points. The points take a looser SCF tolerance than the default, which moved a test's energy by under 0.2 meV. Where the carrier leaves its orbital on the defect, the difference of the two curves is extended as a straight line. Levels have Kumagai and Oba's correction (Phys. Rev. B 89, 195205), and count from that method's own band edges. The ions beyond the cell are added, as a second vibration that a point charge displaces, to the relaxation energies, Huang–Rhys factors, light, barriers and cross-sections. Cross-sections follow Alkauskas, Yan and Van de Walle (Phys. Rev. B 90, 075202), on each method's anharmonic curves. All take HSE06's electron–phonon coupling with the bands within 26 meV of the edge, uncorrected for the cell's charge, and a point charge's Sommerfeld factor at HSE06's harmonic mean mass. That analysis is by our own code. There is no spin–orbit coupling, dispersion term, vibrational entropy or narrowing of the gap by vibrations.", "lab_check": {"result": "This kind missed most of the marks that were set before it was compared with measurements. Only its levels passed. The figures are HSE06's, mostly for Si, Ge and GaN, and no gate oxide or silicon nitride was checked.", "levels": "Passed in HSE06 and DD-r²SCAN, and missed in the other two. 55 of 57 were found, and missed by 0.13 eV on average (10% of the gap), and by up to 0.67. DD-r²SCAN's missed by 0.13, HISS's by 0.18 and r²SCAN's by 0.28. Differences within a host missed by 0.14 eV, which is 90% of their mean size, though those over 0.2 eV had the right sign in 93% of pairs. The only three in oxides (Ga₂O₃ and ZnO) were all about 0.4 eV too shallow (34 to 71% of their depth). HSE06's gaps of GaN and AlN are 8% too narrow, and the other hybrids' 5 to 16% too wide. Oxides' gaps may be further off.", "relaxation_energies": "Missed. 20 were too large by 0.17 eV on average (53% of the measured mean), as an offset and not a factor, and the other hybrids' were larger still. In GaN about 0.07 eV of that comes from how the measured ones are defined. Changes within a host were good to 28%, and those over 0.1 eV had the right sign in 96% of pairs. Ten phonon energies were 37% too low, largely as they leave out the ions beyond the cell.", "light": "Missed. All 16 energies were too low, by 0.45 eV on average (17%; DD-r²SCAN's missed by 12% and HISS's by 11%) and by up to 1.3 in ZnO, though changes over 0.2 eV within a host all had the right sign. Ten widths in GaN were within 11% on average, but their order was unreliable.", "cross_sections": "Missed badly. 30 of 44 got a value. The 16 that release under three times their relaxation energy were off by a median factor of 10, and by up to 10⁵. The other 14 were off by a median factor of about 6,000, and by up to 10¹⁰ or more, nearly all too low, as were all 7 at attractive centres.", "barriers": "Missed. The cross-sections' own had a value for only 11, which missed by 0.02 eV on average, or as much as their size. Of the 16 classical barriers on the curves, 8 were under 0.1 eV, and the rest were 0.12 to 2.3 eV. So a high barrier or a small cross-section here doesn't show that the real capture is slow."}, "known_error": "A random sample, of 69 levels of 25 defects, was repeated in HSE06 in a cell about twice as large, at one k-point. In gaps over 2 eV the levels moved by 0.3% of the gap on average, the relaxation energies by 1.5% of their mean and the barriers by 5% of theirs. In narrower gaps those were 1.3%, 7% and 27%, the last mostly in a few cases. Cross-sections typically moved under twofold, but at worst by over 10⁵ (in Ge). By the later, fuller set of those repeats, about one in nine distances between the minima, and one in seven Huang–Rhys factors, moved by 10% or more. Searching 26 crossings in all coordinates changed their barriers by about 20% of their mean, and lowered 5 by over 0.1 eV. In a small cell, VASP's HSE06 repeated 172 sums of the two relaxation energies to 0.3% of their mean in the wider gaps, and to 0.5% in the narrower. In one more it ended in another electronic state, and was 55% higher. A barrier that rests on an extended curve is rough. Searching 61 defects again, with three times the random moves, found a lower state at 7 of their 183 stable charges (4%).", "definitions": "Q is the mass-weighted distance along the straight line from the higher charge's minimum (x = 0) to the lower's (x = 1). A charge's relaxation energy is its energy at the other's structure above its own minimum. Its phonon energy is from the cell's curvature along Q about that minimum, and its Huang–Rhys factor counts the phonons in its relaxation. A barrier on the curves is the least classical energy at which the two states meet, with the carrier at its band's edge. Tunnelling or a crossing off the line can make a real activation energy far lower, and a repulsive centre's field adds to it. Marcus's is (released − λ)²/4λ, for the mean relaxation energy λ, where the two are within twofold. A capture is inverted if it releases more than the final charge's relaxation energy. Light's energies are vertical ones, between the level and that band's edge. They're given where they lie in the gap and both charges keep the carrier on the defect, and don't show that it glows. A width is at half height, for a Gaussian. It takes one vibration along the line for all those in the cell, and so is narrower than they would give wherever soft and stiff ones both take part. A cross-section is for direct capture by many phonons alone, into one final structure, and is the coefficient over √(3kT/m), with the density-of-states mass. It leaves out capture through excited or hydrogen-like states, other vibrations, Auger capture and light, so a real one can be far larger. The carrier is taken to be in its band, though many oxides trap holes by themselves. A host's atom between the sites, with an empty site beside it, has sometimes just swung aside by about 1 Å, with its bonds whole. A small v is a vacancy.", "notes_with_values_in_HSE06_unless_they_name_another_method": ["In this host HSE06 traps a hole with no defect, about 0.11 eV from its band's edge. So a defect binds one only by as much as its level is deeper than that.", "Some of these results are doubtful; see the notes after them."], "band_gap_eV": {"HSE06": 5.72, "DD-r²SCAN": 6.58, "HISS": 6.58, "r²SCAN": 4.59}, "level_above_valence_band_eV": {"HSE06": 0.88, "DD-r²SCAN": 1.31, "HISS": 1.28, "r²SCAN": 0.25}, "distance_between_the_minima_u½Å": {"HSE06": 3.49, "DD-r²SCAN": 3.49, "HISS": 3.52, "r²SCAN": 3.12}, "longest_move_of_an_atom_Å": {"HSE06": 0.31, "DD-r²SCAN": 0.31, "HISS": 0.31, "r²SCAN": 0.27}, "part_of_each_relaxation_energy_from_ions_beyond_the_cell_eV": 0.28, "states": [{"charge": 0, "net_spin_μB": 1, "structure_in_HSE06": "One Si lies 0.59 Å from a 7-fold site of Hf, with 4 O at 1.62 to 1.69 Å. One Sc lies on a 7-fold site of Hf, with 7 O at 2.03 to 2.29 Å. Those two atoms are 2.92 Å apart. Of the host's other atoms, these have drawn apart: Hf–O from 2.24 to 3.09 Å.", "relaxation_is_a_rough_one_from_an_extended_curve_in": "HSE06, DD-r²SCAN, HISS and r²SCAN", "relaxation_energy_eV": {"HSE06": 1.35, "DD-r²SCAN": 1.27, "HISS": 1.39, "r²SCAN": 1.15}, "phonon_energy_meV": {"HSE06": 28, "DD-r²SCAN": 28, "HISS": 29, "r²SCAN": 24}, "Huang_Rhys_factor": {"HSE06": 42.0, "DD-r²SCAN": 39.0, "HISS": 42.0, "r²SCAN": 39.0}}, {"charge": -1, "net_spin_μB": 0, "structure_in_HSE06": "One Si lies 0.55 Å from a 7-fold site of Hf, with 4 O at 1.63 to 1.70 Å. One Sc lies on a 7-fold site of Hf, with 7 O at 2.03 to 2.28 Å. Those two atoms are 2.96 Å apart.", "relaxation_energy_eV": {"HSE06": 1.71, "DD-r²SCAN": 1.72, "HISS": 1.8, "r²SCAN": 1.36}, "phonon_energy_meV": {"HSE06": 31, "DD-r²SCAN": 31, "HISS": 32, "r²SCAN": 30}, "Huang_Rhys_factor": {"HSE06": 49.0, "DD-r²SCAN": 49.0, "HISS": 51.0, "r²SCAN": 39.0}}], "electron_capture": {"reaction": "Sc_Hf–Si_Hf(0) + e⁻ → Sc_Hf–Si_Hf(-1)", "centre": "neutral", "energy_released_eV": {"HSE06": 4.84, "DD-r²SCAN": 5.27, "HISS": 5.3, "r²SCAN": 4.33}, "Marcus's_barrier_eV": {"HSE06": 1.79, "DD-r²SCAN": 2.38, "HISS": 2.14, "r²SCAN": 1.9}, "emitted_light_eV": {"HSE06": 3.13, "DD-r²SCAN": 3.55, "HISS": 3.49, "r²SCAN": 2.98}, "its_width_at_0_K_eV": {"HSE06": 0.65, "DD-r²SCAN": 0.65, "HISS": 0.67, "r²SCAN": 0.6}, "direct_multiphonon_cross_section_at_300_K_cm²": {"HSE06": "under 1e-24", "DD-r²SCAN": "under 1e-24", "HISS": "under 1e-24", "r²SCAN": "under 1e-24"}, "in_HSE06": {"coupling_eV_per_u½Å": 0.0071, "coupling_taken_at": "Sc_Hf–Si_Hf(0)", "Sommerfeld_factor_at_300_K": 1.0}}, "hole_capture": {"reaction": "Sc_Hf–Si_Hf(-1) + h⁺ → Sc_Hf–Si_Hf(0)", "centre": "attractive", "energy_released_eV": {"HSE06": 0.88, "DD-r²SCAN": 1.31, "HISS": 1.28, "r²SCAN": 0.25}, "barrier_rests_on_an_extended_curve_in": "HSE06, DD-r²SCAN, HISS and r²SCAN", "barrier_on_the_curves_eV": {"HSE06": 0.04, "DD-r²SCAN": 0.0, "HISS": 0.0}, "Marcus's_barrier_eV": {"HSE06": 0.07, "DD-r²SCAN": 0.01, "HISS": 0.02, "r²SCAN": 0.2}, "absorbed_light_that_frees_the_carrier_eV": {"HSE06": 2.59, "DD-r²SCAN": 3.03, "HISS": 3.08, "r²SCAN": 1.61}, "doubts_on_the_cross_section": "A value over 1.4e-14 cm² passes what s-wave scattering allows at 300 K, so it only shows that the capture is very fast.", "direct_multiphonon_cross_section_at_300_K_cm²": {"HSE06": 5.5e-14, "DD-r²SCAN": 3.3e-13, "HISS": 2.8e-13, "r²SCAN": 2.5e-16}, "its_range_among_the_hybrids_in_decades": 0.8, "in_HSE06": {"coupling_eV_per_u½Å": 0.022, "coupling_taken_at": "Sc_Hf–Si_Hf(0)", "Sommerfeld_factor_at_300_K": 15.0, "coefficient_at_300_K_cm³_per_s": 3.6e-07, "cross_section_cm²": {"150 K": 7.5e-14, "450 K": 4.5e-14}, "its_activation_energy_near_300_K_eV": -0.01}}, "agreement_between_methods": {"the_level_lies": {"in the gap's lower half": "HSE06, DD-r²SCAN, HISS and r²SCAN"}, "the_lower_barrier_on_the_curves_is": {"the hole's": "HSE06, DD-r²SCAN, HISS and r²SCAN"}, "the_electron's_capture_is": {"inverted": "HSE06, DD-r²SCAN, HISS and r²SCAN"}, "the_hole's_capture_is": {"not inverted": "HSE06, HISS and r²SCAN", "inverted": "DD-r²SCAN"}, "range_of_λ_among_the_hybrids_as_percent_of_its_mean": 7}, "atoms_in_HSE06": {"orbital_that_takes_the_carrier": "By Löwdin's projections at x = 0.5 and one k-point, which can make like atoms differ, it has 49% on O10 (mostly p), 28% on O4 (mostly p) and 6% on O12 (mostly p), and 9% on the half of the atoms that is furthest from the defect.", "bonds_and_near_distances_that_change_most_Å_from_0_to_-1": ["O4–O10 2.16 → 2.56", "Hf5–O4 3.091 → 2.769", "Hf3–O4 2.620 → 2.356", "Hf1–O10 2.181 → 2.056", "Hf2–O10 2.211 → 2.104", "Hf4–O11 2.095 → 2.168", "Hf3–O13 2.029 → 2.091"], "columns": "atom | place at x = 0, in Å from the defect's middle | move to x = 1, in Å | moments at x = 0 and 1, in μB | Bader charges likewise", "nearest_atoms": ["Si1 | -0.94 0.25 -1.08 | -0.05 -0.14 -0.07 | 0.01 0.00 | 3.29 3.27", "Sc1 | 0.94 -0.25 1.08 | -0.02 0.00 -0.01 | 0.00 0.00 | 2.18 2.18", "O1 | 0.25 -0.83 -0.91 | 0.02 -0.05 0.02 | 0.01 0.00 | -1.54 -1.54", "O2 | -0.39 1.60 -1.86 | -0.01 -0.12 -0.04 | 0.00 0.00 | -1.55 -1.55", "O3 | -0.92 0.78 0.49 | -0.05 -0.06 -0.06 | 0.00 0.00 | -1.54 -1.53", "O4 | -2.05 -0.50 -2.11 | 0.03 -0.31 -0.03 | 0.37 0.00 | -1.31 -1.57", "O5 | -0.25 -1.74 1.79 | -0.01 0.02 0.02 | 0.00 0.00 | -1.36 -1.36", "O10 | -2.81 1.36 -2.88 | -0.01 0.12 -0.07 | 0.52 0.00 | -1.03 -1.36", "Hf1 | -1.09 2.37 -3.76 | -0.06 -0.03 0.00 | 0.01 0.00 | 2.78 2.77", "Hf2 | -3.77 2.79 -1.48 | 0.03 -0.03 -0.06 | 0.01 0.00 | 2.77 2.77", "Hf3 | -3.77 -2.37 -1.44 | 0.07 0.05 -0.01 | 0.00 0.00 | 2.77 2.77", "Hf4 | -3.36 -0.17 -4.20 | 0.04 0.05 0.09 | -0.01 0.00 | 2.77 2.77", "Hf5 | -1.00 -2.89 -3.77 | -0.03 0.04 0.03 | 0.00 0.00 | 2.73 2.74", "O11 | -4.06 -0.87 -6.05 | 0.01 0.01 0.03 | 0.00 0.00 | -1.36 -1.36", "O12 | -4.50 3.44 -3.44 | -0.08 0.10 0.02 | 0.03 0.00 | -1.35 -1.36", "O13 | -5.45 -3.45 -1.79 | 0.03 0.01 -0.01 | 0.00 0.00 | -1.35 -1.36"]}, "curves_in_HSE06": {"columns": "x | Q in u½Å | the cell's energy in eV above its own minimum, of Sc_Hf–Si_Hf(0) | of Sc_Hf–Si_Hf(-1). Brackets mark a point that the curve leaves out, as one charge's electrons are changing their state there or before it, and a dash one that wasn't obtained.", "points": ["-1.33 | -4.64 | 2.625 | (7.991)", "-1.02 | -3.55 | 1.430 | 6.100", "-0.70 | -2.44 | 0.627 | 4.278", "-0.37 | -1.29 | 0.164 | 2.731", "0.00 | 0.00 | 0.000 | 1.428", "0.25 | 0.87 | 0.066 | 0.796", "0.50 | 1.75 | 0.248 | 0.352", "0.75 | 2.62 | (0.514) | 0.088", "1.00 | 3.49 | (0.723) | 0.000", "1.32 | 4.60 | (0.872) | 0.141", "1.65 | 5.77 | (1.317) | 0.604", "1.99 | 6.95 | (2.096) | 1.407", "2.34 | 8.16 | – | 2.609"]}, "host_crystal": {"primitive_cell_Å": ["5.1136 0.0000 -0.0068", "0.0000 5.1816 0.0000", "-0.8647 0.0000 5.2237"], "supercell_matrix": [[-1, 2, -1], [1, 2, 1], [2, -1, -1]], "nearest_image_Å": 12.4, "means_over_directions_in_r²SCAN": {"optical_permittivity": 4.55, "static_permittivity": 17.6, "mean_longitudinal_optical_phonon_meV": 83}, "masses_of_one_band_and_valley_in_HSE06": {"electron": {"density_of_states": 1.6, "harmonic_mean": 1.3}, "hole": {"density_of_states": 3.1, "harmonic_mean": 2.7}}}, "notes_on_the_results": {"notes_with_values_in_HSE06_unless_they_name_another_method": ["This Sc_Hf–Si_Hf(0) lies 0.20 eV above the lowest that was found at that charge, and so is metastable. The level between the two charges' lowest states is at 1.08 eV from the valence band's edge.", "The search for starts, in HSE06 or r²SCAN, met a state well under its own lowest Sc_Hf–Si_Hf(0), at this charge or another, in which the host had rearranged further or another defect had formed. That state wasn't taken as a start."]}, "run_times": ["HSE06 relaxation and search for lower electronic states in our DFT code, 4 runs (144 atoms): 33 to 66 s each on one H100.", "HSE06 in our DFT code: both charges' relaxations, the points of both curves, and the searches for lower electronic states (144 atoms): 298 s on one H100.", "HSE06 relaxation of the perfect supercell, and band edges in the primitive cell, in our DFT code (144 atoms): 19 s on one H200.", "HSE06 electron–phonon couplings with the band edges in our DFT code (144 atoms): 111 s on one H100.", "DD-r²SCAN in our DFT code: both charges' relaxations, the points of both curves, and the searches for lower electronic states (144 atoms): 323 s on one H100.", "DD-r²SCAN relaxation of the perfect supercell, and band edges in the primitive cell, in our DFT code (144 atoms): 17 s on one H200.", "HISS in our DFT code: both charges' relaxations, the points of both curves, and the searches for lower electronic states (144 atoms): 283 s on one H100.", "HISS relaxation of the perfect supercell, and band edges in the primitive cell, in our DFT code (144 atoms): 49 s on one H200.", "r²SCAN in our DFT code: both charges' relaxations, the points of both curves, and the searches for lower electronic states (144 atoms): 1,311 s on 32 vCPUs (AMD EPYC 9755).", "r²SCAN relaxation of the perfect supercell, and band edges in the primitive cell, in our DFT code (144 atoms): 20 s on 32 vCPUs (AMD EPYC)."]}